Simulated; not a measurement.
{"formula": "CeYPt2", "space_group": "Amm2", "property": "Bader charges", "method": {"name": "r²SCAN, with Bader's analysis of the density", "program": "our DFT code", "known_error": "In our tests on over 100 crystals, our DFT code's and VASP's mean charges of an element differed by 0.01 e in the median, and by about 0.3 e at most, in perchlorates, where our DFT code's match a calculation with all the electrons."}, "notes": ["Sites are numbered by element in the order of the structure's list, and are given only where an element's atoms differ by 0.05 e or more.", "A Bader charge is not an oxidation state: in a salt it's usually smaller, and in an alloy it also counts how the atoms share the space.", "Our own script averages the atoms' charges, and gives any maximum of the density on a bond between two like atoms of a non-metal or metalloid to those atoms.", "Electrons between the atoms, as in an electride, count as an atom's unless the density has a maximum there.", "The values leave out spin–orbit coupling.", "The remaining notes are on the crystal's structure and ground state.", "r²SCAN leaves the 4f electron of trivalent Ce at the Fermi level, which can make an insulator a metal. A partly filled 4f shell has several states in r²SCAN, and a calculation can end in one that is up to 0.1 eV per atom above the lowest.", "r²SCAN can give a metal moments that are too large, or that the real one lacks, and can choose the wrong order."], "structure": {"cell": {"a": 4.494, "b": 3.835, "c": 10.659}, "sites": [["Ce", "2a", 0, 0, 0], ["Y", "2b", 0.5, 0, 0.2752], ["Pt", "2a", 0, 0, 0.7279], ["Pt", "2b", 0.5, 0, 0.5494]], "relaxed_in": "r²SCAN", "starting_structure": "a calculated one from the Alexandria database"}, "values": {"mean_charges_e": {"Ce": 1.5, "Y": 1.75, "Pt": -1.62}, "charges_of_unlike_sites_e": {"Pt1": -1.65, "Pt2": -1.59}, "mean_basin_volumes_Å3": {"Ce": 19.9, "Y": 15.3, "Pt": 28.3}}, "ground_state": {"method": "r²SCAN", "program": "our DFT code", "energy_above_hull_meV_per_atom": 7, "magnetic_order": "antiferromagnetic", "kind_of_order_is_decided_in_this_method": false}, "run_times": {"this_property": ["Our DFT code, r²SCAN single point with Bader charges (8 atoms, 1,280 k-points, spin-polarised): 2.7 min on 16 vCPUs (Intel Xeon)."]}}